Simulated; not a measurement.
{"material": "amorphous SiO₂/largely crystalline HfO₂ with an oxide layer of 75% Gd and 25% Lu", "family": "dipole layers between amorphous silica and largely crystalline hafnia", "design": {"dopant": "Gd", "codopant": "Lu", "share": 25}, "added_cations_1e14_per_cm2": {"Gd": 5.44, "Lu": 1.81}, "method": "Learned potentials made this structure. NEP89 quenched the two films, and PET-MAD relaxed them, and then, with every mass set to 25 u, melted the middle of the stack at 5000 K, held it at 3200 K for 4.5 ps, cooled it to 1400 K in 9 ps and then to 100 K, and relaxed it. r²SCAN in VASP at 420 eV (PAW, Γ point, dipole correction) then relaxed it for up to 12 steps, towards 0.12 eV/Å. Atoms tagged 0 stayed where the potentials put them, and those tagged 2 moved as one body. A threshold shift is the vacuum step of a blank, which is the same stack with a layer of HfO₂, less this stack's. The learned potential is poor for open 4f shells, so it melted Y in place of Gd, and only the DFT relaxation tells the two apart. There Gd is trivalent, with its 4f electrons held in the core, so their levels are left out of the gap. Our DFT code has no PAW file of Eu, Gd or Yb with 4f in the core, so VASP calculated these cells. The undoped ones are our DFT code's.", "check_against_measurements": "This method missed its check: for six elements, differences between mean shifts were 0.32 V off, where 0.25 was allowed and predicting no change gives 0.44. That supports a large change's direction, and not its size. The other quantities are unchecked. Measured with Gd alone, in other stacks: about −0.35 V from a cap of unknown dose, though +0.11 V without the gate's silicon overlayer (Caraveo-Frescas et al., Applied Physics Letters, 2012). No measured shift was compared for Lu.", "limits": "There is no silicon channel, gate metal or fixed charge, and the layer was put at the interface by hand. The potentials have no explicit long-range electrostatics. PET-MAD's energies favour large dipoles more than r²SCAN's do, so it probably exaggerates differences between layers. The slab's free faces can set its gap. The melt's height is fixed by an assumed volume for each oxide, which the added thickness mostly repeats.", "note": "This is one small glass. Its step scatters from glass to glass by 0.6 to 1.2 V, depending on the layer, so only the mean of many is a prediction. A state's shares are of its weight inside VASP's PAW spheres, and another division would give other shares.", "zero_of_the_shifts": "The blank only adds HfO₂ to HfO₂, which should shift nothing, yet its vacuum step lies 0.26 ± 0.05 V from that of the stack with no layer, for an unknown cause. So the zero of these shifts is unsure by about that much, and those from the blank were mostly more negative than the measured ones.", "threshold_shift_of_all_cells_V": {"mean": -0.464, "standard_error": 0.085, "cells": 128, "mean_from_the_stack_with_no_layer": -0.2}, "r2SCAN": {"vacuum_step_hafnia_less_silica_eV": 0.364, "slab_gap_eV": 3.396, "highest_filled_state_shares": {"Si": 0.0, "O": 0.92, "Hf": 0.06, "Gd": 0.01, "Lu": 0.0}, "lowest_empty_state_shares": {"Si": 0.18, "O": 0.39, "Hf": 0.0, "Gd": 0.43, "Lu": 0.0}, "threshold_shift_V": -2.669, "largest_force_left_eV_per_angstrom": 0.253, "dopants": {"Gd": {"effective_coordination_number": 5.34, "oxygen_bond_angstrom": 2.3, "share_of_its_oxygens_on_Si": 0.56, "share_of_its_oxygens_on_Hf": 0.67}, "Lu": {"effective_coordination_number": 5.08, "oxygen_bond_angstrom": 2.158, "share_of_its_oxygens_on_Si": 0.1, "share_of_its_oxygens_on_Hf": 1.0}}, "Si_O_Si_bridges": 41, "oxygens_on_one_Si": 15, "O_O_bonds": 0}, "structure_from_the_learned_potentials": {"cell_angstrom": [10.5, 10.5, 29.0], "elements": "Si O Si Si Si O O Si O O Si O O O O O Si O Si O O O O Si O Si Si O O O O Si O O O Si Si Si O O O Si Si Si Si O Si O O O O O O Si O O Si O O O O O O O O O Si O O Si O O Hf Hf O O O O Hf O Hf O O O O O O O Hf O O O O Hf Hf O O O Hf Hf O O Hf Hf O O O Hf O O O O O O O Hf Hf O Hf O O O O O O O O Hf O Hf O Hf Hf O O Hf O Hf O Hf O Hf Hf O Gd O O O Gd O Gd O Gd O O O Gd Lu O O Lu O O Gd", "tags": "00010100000110000111010101100011010000111011011010101100001101001110101121222121112211121121222212212221221122112221221111221112121121122122111111111111111111111111", "positions_angstrom": [[4.517, 4.554, 6.031], [3.075, 4.313, 6.724], [4.161, 9.939, 6.048], [5.245, 5.429, 13.574], [8.043, 7.101, 6.114], [4.237, 0.487, 10.071], [4.951, 3.144, 5.375], [3.866, 0.668, 8.529], [1.1, 3.578, 8.391], [8.564, 9.489, 8.48], [5.426, 1.963, 6.392], [8.785, 0.888, 10.396], [8.634, 1.551, 17.614], [9.339, 2.092, 8.119], [1.422, 2.11, 6.284], [8.844, 5.83, 5.517], [1.598, 0.598, 6.864], [4.238, 6.457, 14.382], [10.111, 0.791, 13.814], [5.211, 10.161, 12.402], [9.036, 8.365, 6.176], [5.386, 6.756, 12.265], [6.899, 2.22, 6.957], [8.755, 2.322, 16.163], [2.257, 0.732, 8.343], [4.833, 6.793, 10.733], [8.261, 9.898, 10.01], [7.51, 6.721, 7.611], [4.508, 1.939, 7.746], [8.569, 0.456, 6.222], [4.549, 4.33, 12.508], [7.933, 6.665, 14.081], [5.689, 4.797, 7.138], [2.26, 0.451, 12.231], [2.621, 10.382, 5.829], [6.006, 6.187, 7.91], [9.541, 4.578, 6.233], [8.461, 1.982, 6.738], [3.026, 9.694, 14.504], [5.799, 6.23, 9.515], [9.21, 8.92, 10.86], [9.264, 9.726, 7.012], [2.609, 0.59, 13.794], [3.134, 4.642, 11.675], [1.624, 3.633, 6.838], [0.356, 7.607, 12.539], [9.546, 8.482, 12.379], [5.227, 0.574, 5.577], [4.511, 8.377, 10.466], [0.638, 4.596, 5.974], [7.343, 2.932, 15.661], [5.017, 7.252, 7.189], [6.915, 5.455, 13.72], [5.168, 9.816, 10.85], [9.304, 4.631, 7.866], [4.519, 5.859, 5.04], [5.155, 7.275, 5.563], [0.322, 10.137, 7.057], [5.144, 4.119, 14.853], [9.101, 1.206, 14.991], [6.736, 7.377, 5.179], [2.726, 3.278, 10.925], [4.384, 8.617, 5.142], [4.37, 9.854, 7.688], [6.672, 9.83, 10.215], [9.788, 3.222, 10.368], [8.855, 2.162, 11.403], [8.979, 3.137, 5.716], [3.505, 5.857, 10.641], [10.008, 3.449, 8.751], [10.128, 1.79, 12.445], [7.539, 2.495, 12.189], [3.747, 2.87, 22.44], [2.004, 7.338, 19.482], [8.99, 1.459, 21.954], [3.749, 1.498, 23.914], [2.0, 3.988, 22.138], [3.196, 5.597, 19.806], [0.248, 2.873, 22.435], [0.231, 7.877, 20.304], [5.444, 2.344, 19.503], [1.858, 7.378, 15.142], [5.496, 1.459, 21.954], [3.745, 6.757, 23.885], [3.482, 1.864, 14.274], [0.758, 5.838, 18.663], [9.532, 10.453, 19.497], [2.002, 9.244, 22.126], [5.066, 5.883, 20.015], [5.045, 5.969, 16.798], [7.248, 4.318, 23.958], [5.683, 4.301, 18.978], [3.744, 4.315, 23.96], [0.251, 8.128, 22.406], [5.496, 5.466, 23.524], [8.996, 3.985, 22.143], [0.331, 9.494, 16.478], [3.753, 9.554, 23.944], [9.0, 0.203, 23.532], [2.172, 9.026, 16.436], [5.495, 3.986, 22.148], [0.25, 4.318, 23.953], [7.25, 8.124, 22.41], [2.618, 0.656, 18.957], [0.247, 6.758, 23.878], [5.493, 6.713, 21.932], [7.281, 2.407, 20.28], [9.008, 6.944, 19.766], [5.505, 9.242, 22.129], [2.0, 6.717, 21.928], [5.533, 2.165, 17.492], [5.876, 0.374, 14.988], [7.245, 1.5, 23.915], [0.252, 9.555, 23.944], [0.25, 1.499, 23.905], [9.14, 1.794, 19.72], [3.752, 8.125, 22.408], [7.245, 6.758, 23.886], [6.541, 7.395, 16.97], [7.438, 5.493, 16.719], [7.442, 8.113, 20.397], [3.107, 4.135, 17.208], [8.992, 6.714, 21.928], [7.254, 9.555, 23.949], [0.179, 2.867, 20.314], [5.771, 7.205, 18.824], [1.944, 9.364, 18.756], [1.999, 5.466, 23.516], [8.249, 7.61, 12.796], [7.245, 2.872, 22.441], [2.659, 7.314, 17.515], [5.942, 4.15, 16.736], [8.997, 5.466, 23.519], [4.84, 8.668, 16.319], [1.506, 4.83, 15.314], [5.503, 0.204, 23.533], [2.003, 1.461, 21.952], [0.876, 6.221, 13.898], [9.0, 9.243, 22.127], [2.003, 0.204, 23.53], [3.869, 8.04, 20.33], [5.286, 0.138, 16.816], [3.135, 5.906, 16.144], [9.39, 6.156, 14.674], [1.909, 2.761, 16.006], [7.07, 7.727, 15.004], [4.673, 0.388, 19.171], [6.774, 9.572, 17.767], [9.6, 5.459, 17.067], [8.718, 5.176, 19.13], [1.511, 1.682, 10.791], [1.528, 2.046, 18.116], [5.817, 2.22, 13.797], [9.698, 9.84, 13.288], [8.667, 7.625, 17.808], [3.591, 2.665, 20.188], [5.066, 8.691, 14.074], [9.093, 9.786, 17.604], [9.993, 3.356, 16.326], [1.918, 5.125, 12.613], [5.69, 9.095, 19.757], [3.194, 0.36, 16.988], [1.096, 1.016, 14.464], [1.855, 3.956, 19.277]]}, "structure_after_r2SCAN": {"cell_angstrom": [10.5, 10.5, 29.0], "elements": "Si O Si Si Si O O Si O O Si O O O O O Si O Si O O O O Si O Si Si O O O O Si O O O Si Si Si O O O Si Si Si Si O Si O O O O O O Si O O Si O O O O O O O O O Si O O Si O O Hf Hf O O O O Hf O Hf O O O O O O O Hf O O O O Hf Hf O O O Hf Hf O O Hf Hf O O O Hf O O O O O O O Hf Hf O Hf O O O O O O O O Hf O Hf O Hf Hf O O Hf O Hf O Hf O Hf Hf O Gd O O O Gd O Gd O Gd O O O Gd Lu O O Lu O O Gd", "tags": "00010100000110000111010101100011010000111011011010101100001101001110101121222121112211121121222212212221221122112221221111221112121121122122111111111111111111111111", "positions_angstrom": [[4.517, 4.554, 6.031], [3.075, 4.313, 6.724], [4.161, 9.939, 6.048], [5.423, 5.271, 13.501], [8.043, 7.101, 6.114], [4.326, 0.499, 10.038], [4.951, 3.144, 5.375], [3.866, 0.668, 8.529], [1.1, 3.578, 8.391], [8.564, 9.489, 8.48], [5.426, 1.963, 6.392], [9.004, 0.801, 10.396], [8.851, 1.321, 17.501], [9.339, 2.092, 8.119], [1.422, 2.11, 6.284], [8.844, 5.83, 5.517], [1.598, 0.598, 6.864], [4.402, 6.288, 14.298], [10.254, 0.643, 13.724], [5.276, 10.256, 12.389], [9.036, 8.365, 6.176], [5.532, 6.758, 12.217], [6.899, 2.22, 6.957], [8.912, 2.096, 16.055], [2.257, 0.732, 8.343], [4.893, 6.819, 10.738], [8.374, 9.846, 10.03], [7.51, 6.721, 7.611], [4.508, 1.939, 7.746], [8.569, 0.456, 6.222], [4.702, 4.285, 12.364], [8.106, 6.548, 13.95], [5.689, 4.797, 7.138], [2.354, 0.382, 12.116], [2.621, 10.382, 5.829], [6.006, 6.187, 7.91], [9.541, 4.578, 6.233], [8.461, 1.982, 6.738], [3.178, 9.587, 14.392], [5.818, 6.234, 9.502], [9.347, 8.786, 10.741], [9.264, 9.726, 7.012], [2.737, 0.468, 13.68], [3.26, 4.584, 11.608], [1.624, 3.633, 6.838], [0.534, 7.433, 12.403], [9.736, 8.333, 12.246], [5.227, 0.574, 5.577], [4.598, 8.414, 10.474], [0.638, 4.596, 5.974], [7.515, 2.741, 15.569], [5.017, 7.252, 7.189], [7.091, 5.35, 13.56], [5.253, 9.859, 10.848], [9.304, 4.631, 7.866], [4.519, 5.859, 5.04], [5.155, 7.275, 5.563], [0.322, 10.137, 7.057], [5.362, 3.962, 14.701], [9.197, 0.946, 14.89], [6.736, 7.377, 5.179], [2.849, 3.248, 10.805], [4.384, 8.617, 5.142], [4.37, 9.854, 7.688], [6.788, 9.857, 10.286], [9.812, 3.212, 10.364], [8.954, 2.096, 11.384], [8.979, 3.137, 5.716], [3.556, 5.891, 10.661], [10.008, 3.449, 8.751], [10.218, 1.755, 12.44], [7.593, 2.373, 12.097], [4.029, 2.559, 22.28], [2.273, 7.175, 19.361], [9.272, 1.148, 21.795], [4.031, 1.186, 23.755], [2.282, 3.676, 21.978], [3.467, 5.419, 19.612], [0.53, 2.562, 22.276], [0.503, 7.668, 20.175], [5.721, 2.14, 19.347], [2.094, 7.279, 15.019], [5.778, 1.148, 21.794], [4.027, 6.446, 23.726], [3.602, 1.753, 14.146], [0.96, 5.685, 18.576], [9.738, 10.164, 19.328], [2.284, 8.933, 21.966], [5.326, 5.689, 19.844], [5.255, 5.803, 16.665], [7.53, 4.007, 23.799], [5.926, 4.088, 18.835], [4.026, 4.004, 23.801], [0.533, 7.816, 22.247], [5.778, 5.154, 23.364], [9.278, 3.674, 21.984], [0.591, 9.362, 16.389], [4.036, 9.242, 23.785], [9.283, -0.108, 23.372], [2.431, 8.89, 16.358], [5.778, 3.674, 21.989], [0.532, 4.007, 23.793], [7.532, 7.813, 22.251], [2.915, 0.517, 18.838], [0.529, 6.446, 23.718], [5.775, 6.401, 21.772], [7.544, 2.142, 20.131], [9.313, 6.669, 19.612], [5.787, 8.931, 21.969], [2.282, 6.406, 21.768], [5.752, 1.974, 17.352], [6.085, 0.166, 14.91], [7.527, 1.188, 23.756], [0.534, 9.244, 23.785], [0.532, 1.188, 23.746], [9.393, 1.499, 19.605], [4.034, 7.814, 22.248], [7.527, 6.447, 23.727], [6.777, 7.182, 16.849], [7.632, 5.305, 16.558], [7.695, 7.791, 20.243], [3.398, 3.964, 17.014], [9.274, 6.403, 21.769], [7.536, 9.243, 23.79], [0.435, 2.561, 20.187], [5.992, 7.024, 18.663], [2.262, 9.207, 18.679], [2.281, 5.154, 23.357], [8.42, 7.503, 12.674], [7.527, 2.56, 22.282], [2.863, 7.151, 17.406], [6.121, 3.975, 16.603], [9.279, 5.154, 23.359], [4.986, 8.504, 16.215], [1.568, 4.789, 15.352], [5.785, -0.108, 23.373], [2.286, 1.15, 21.793], [1.062, 6.129, 13.847], [9.282, 8.931, 21.967], [2.285, -0.108, 23.371], [4.161, 7.8, 20.192], [5.52, -0.068, 16.738], [3.342, 5.768, 16.052], [9.57, 6.051, 14.526], [2.061, 2.623, 15.903], [7.263, 7.594, 14.898], [4.981, 0.168, 19.024], [7.011, 9.335, 17.631], [9.861, 5.263, 16.871], [8.945, 4.931, 18.937], [1.545, 1.672, 10.73], [1.78, 1.88, 18.004], [5.936, 1.978, 13.683], [9.917, 9.712, 13.11], [8.914, 7.404, 17.675], [3.844, 2.376, 20.017], [5.224, 8.56, 13.971], [9.301, 9.55, 17.448], [10.171, 3.11, 16.126], [2.054, 4.944, 12.612], [5.969, 8.866, 19.641], [3.449, 0.209, 16.88], [1.231, 0.88, 14.362], [2.062, 3.78, 19.217]]}, "run_times": ["melt and quench of 2 cells with the learned potential PET-MAD, 64 runs (164 atoms): 1,991 to 5,593 s each on 4 vCPUs (AMD EPYC, Intel Xeon).", "r²SCAN relaxation in VASP, 128 runs (164 atoms): 2,190 to 6,919 s each on 16 vCPUs (AMD EPYC, Intel Xeon).", "a step, with no result as it stopped with an error, 8 runs: 3,705 to 4,633 s each on 16 vCPUs (AMD EPYC, Intel Xeon)."]}